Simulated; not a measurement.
{"material": "amorphous Ge₁₉Te₇₂S₉", "nominal_atomic_percent": {"Ge": 19.0, "S": 9.0, "Te": 72.0}, "how_its_cells_were_made": "A learned potential (a NEP) cooled 6 melts of about 100 atoms (starting temperature 1200 K) at 0.7 K/ps, under 0.3 GPa, and another, PET-MAD, annealed them. VASP, in r²SCAN+rVV10 without spin, then relaxed each glass's atoms and volume at 0 K. The melts were cooled under a load, which was chosen to bring six trial glasses near their measured densities. So fast a quench leaves more disorder than a real glass has, and the composition may really crystallise or unmix.", "cell": "Number 1 of 6. One cell's values scatter about the glass's.", "atoms_in_the_cell": {"Ge": 19, "S": 9, "Te": 72}, "structure": {"method": "A learned potential's quench, last relaxed in r²SCAN+rVV10 by our DFT code.", "cubic_cell_side_angstrom": 15.052, "positions_angstrom": {"Ge": [[5.4, 8.59, 4.4], [2.24, 13.95, 9.73], [7.07, 8.51, 12.88], [14.59, 13.12, 5.81], [12.6, 5.75, 2.26], [7.19, 7.47, 1.74], [8.43, 8.65, 9.64], [12.91, 6.01, 8.25], [13.58, 11.42, 8.51], [2.61, 1.31, 6.62], [0.29, 5.91, 4.9], [1.07, 8.67, 11.84], [2.94, 2.01, 2.71], [6.72, 1.36, 3.02], [4.14, 0.31, 12.18], [1.02, 5.68, 7.5], [11.5, 4.21, 10.88], [12.56, 3.95, 6.06], [13.06, 2.45, 13.55]], "S": [[12.01, 6.32, 10.26], [11.52, 5.93, 6.49], [14.6, 7.4, 8.11], [13.79, 3.95, 7.97], [13.42, 3.14, 11.44], [5.19, 7.15, 2.67], [9.03, 8.87, 11.84], [13.95, 4.15, 4.3], [2.96, 14.24, 7.67]], "Te": [[14.41, 10.37, 6.29], [5.08, 9.29, 11.43], [7.36, 7.61, 5.84], [2.91, 5.66, 12.84], [12.15, 9.91, 10.09], [3.96, 10.69, 1.52], [0.28, 8.17, 1.68], [12.09, 10.16, 1.57], [7.27, 9.62, 0.21], [10.11, 4.84, 12.97], [8.5, 6.05, 9.21], [13.98, 0.04, 13.86], [3.22, 7.43, 8.07], [6.41, 10.18, 9.08], [11.1, 7.65, 0.76], [5.98, 5.25, 9.76], [6.83, 12.7, 13.34], [10.96, 1.91, 5.77], [2.9, 8.87, 5.6], [6.7, 13.75, 6.0], [13.72, 6.49, 13.92], [9.1, 12.83, 11.65], [2.69, 8.57, 13.93], [11.31, 1.91, 3.0], [5.0, 4.71, 7.16], [9.07, 7.63, 3.57], [9.79, 11.3, 2.58], [3.15, 2.93, 8.86], [3.32, 14.95, 14.61], [3.21, 2.63, 0.15], [2.18, 11.52, 13.54], [9.84, 0.65, 10.83], [10.87, 12.14, 5.0], [0.9, 13.94, 1.94], [7.03, 3.79, 3.89], [0.31, 12.21, 10.41], [14.78, 11.39, 14.75], [7.22, 1.4, 0.45], [7.02, 2.82, 6.5], [11.62, 14.21, 15.03], [6.25, 1.75, 11.71], [3.1, 3.81, 4.55], [8.53, 14.8, 4.12], [7.69, 11.17, 6.17], [1.89, 5.83, 2.82], [10.28, 4.52, 2.83], [7.73, 5.28, 0.41], [1.89, 9.89, 9.56], [10.37, 9.34, 8.0], [10.53, 2.35, 14.14], [13.85, 0.43, 8.88], [4.49, 0.08, 3.54], [14.31, 4.11, 0.18], [14.95, 1.12, 6.39], [6.04, 1.09, 9.06], [6.2, 6.05, 13.27], [13.08, 13.21, 3.59], [0.39, 1.41, 2.85], [1.6, 10.58, 3.01], [10.92, 12.01, 13.54], [8.49, 14.67, 8.61], [3.31, 11.4, 6.75], [10.17, 2.93, 9.08], [12.12, 13.56, 7.96], [0.47, 6.04, 11.65], [13.71, 7.89, 3.97], [4.3, 13.02, 11.06], [2.0, 13.03, 4.54], [13.8, 9.65, 12.72], [5.87, 11.02, 3.59], [1.86, 1.19, 10.95], [7.82, 13.74, 0.63]]}}, "density": {"method": "The volume that VASP's r²SCAN+rVV10 gave after the learned potential's quench.", "known_error": "It was about 4% under the measured density in 32 chalcogenide glasses and films.", "g_per_cm3": 5.29}, "thermal_conductivity": {"method": "Calculated by the harmonic theory of Allen and Feldman, in r²SCAN+rVV10 without spin, by our plane-wave PAW DFT code. That relaxed the cell's atoms again at its volume, to 0.003 eV/Å, and found its force constants by perturbation theory, at 300 eV and Γ. They were interpolated to 4×4×4 wavevectors. The long-ranged forces of the Born charges are left out in this cell, where the filled and empty levels at that k-point, which may be a defect's, lie within 0.5 eV, and the levels there are smeared by 0.05 eV. A mode's diffusivity sums its couplings to the others by the heat flux, and we gave that sum's delta function a Gaussian's standard deviation of 0.28 meV, which is four spacings of the lower half of the modes. The modes have Bose–Einstein statistics, and the structure is frozen at every temperature. Anharmonicity, the long free paths of sound waves, any electrons' heat and a film's interfaces are left out.", "known_error": "It usually reads low, and it failed its check on changes. For about 35 chalcogenide glasses and films at room temperature, it gave a median of about 0.75 of the measured value, and 0.6 to 1.15 for eight in ten. Most bulk selenides read about 0.7, as did Ge₂Sb₂Te₅, the best-measured film, while one laboratory's films and two Te-rich glasses mostly read high. It followed the changes among bulk Ge–Ga–Se glasses, but among like tellurides it did worse than assuming none. Other temperatures are unchecked, and many such glasses soften or crystallise below 600 K.", "at_300_k_w_per_m_k": 0.129, "along_x_y_and_z_at_300_k_w_per_m_k": [0.118, 0.129, 0.14], "by_temperature_w_per_m_k": {"100 K": 0.122, "150 K": 0.126, "200 K": 0.128, "250 K": 0.128, "300 K": 0.129, "400 K": 0.129, "500 K": 0.129, "600 K": 0.13}}, "run_times": ["r²SCAN+rVV10 relaxation, perturbation theory and Allen–Feldman sums in our DFT code (100 atoms): 2,901 s on 16 vCPUs (AMD EPYC)."]}